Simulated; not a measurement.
{"step": "IrF5* → IrF4* + F*", "face": "Ir(111)", "about": "Part of a network of reactions for the thermal atomic layer deposition of Ir on itself. The slab was cut from the crystal at rev-vdW-DF2's lattice (a = 3.859 Å), and is 11.1 Å thick, with its lowest 67% of atoms held. In rev-vdW-DF2's tests of this slab with Cl, CO and an adatom, a finer k-mesh than the energies' moved an energy of adsorption by up to 0.02 eV (1.0%), a wider cell (where the site was the same) by 0.05 eV (2.3%), and more held layers by 0.06 eV (2.9%), where the percentages are of those energies' mean size.", "method": "Plane-wave PAW DFT in our DFT code. rev-vdW-DF2 made the structures and vibrations, from starts that learned potentials proposed, and r²SCAN+rVV10, optB88-vdW and RPBE are single points on those structures. optB88-vdW is close kin to rev-vdW-DF2, so their agreement shows little, and RPBE has no dispersion, so it binds large fragments too weakly. A star marks what is adsorbed. Each fragment is alone in its cell on a clean face, where a film that grows is crowded and rough. Energies are electronic, with no zero-point energy unless they say so. The slab is Ir96, with its lowest 64 atoms held, in a cell of 1.03 nm² by 27.5 Å, with a dipole correction. Its k-mesh is 2×2 shifted for structures and 3×3 shifted for energies, which are extrapolated from a Gaussian smearing of 0.2 eV. Each energy had a search for lower electronic states. rev-vdW-DF2's also tested for a magnet, and the other methods have spin only where it found one. Wavenumbers are with the slab held still, so by the reduced mass the stretch of a bond to one of its atoms is too low, by up to about half where that atom is much the lighter. Reactants and products are each at their lowest found, and apart, from runs that aren't among those timed here. Atoms count as bonded within 1.22 times the sum of their covalent radii plus 0.1 Å, and hollows of different stacking aren't told apart.", "search": "The learned potential PET-MAD began 18 scans and 40 guesses with the bonds half made, and refined the lowest, which it also tried at 24 other places. Another learned potential climbed from 32 copies of the lowest tops. DFT tried 2 of the lowest paths, and a lower one may exist. Moves between sites and conformers are taken to be faster than the step. One calculator jumped between all these structures, which is the likely cause of any warning on its trajectory's energy.", "known_errors": ["Against 15 barriers of small molecules on Ru, Rh, Ir and NiAl, derived from measurements (three are those of functionals that match molecular beams, one of them RPBE), the mean absolute error was 0.41 eV (46% of the mean size) in rev-vdW-DF2, 0.50 (55%) in r²SCAN+rVV10, 0.35 (39%) in optB88-vdW and 0.16 (18%) in RPBE. On average rev-vdW-DF2 put the 7 from the gas 0.56 eV (77%) too low, the 5 splittings on the surface 0.29 eV (31%) too low and the 3 recombinations 0.28 eV (22%) too high. In rev-vdW-DF2, 29 differences between them of over 0.2 eV (0.87 on average) were 58% off, and 86% had the right sign. So rev-vdW-DF2 missed our pass mark (0.2 eV and 25%, with differences under 50% off and 85% right in sign). RPBE met it. Trends between faces are barely tested. No measured case had a halogen, a precursor or a large ligand, or was on Mo or a silicide.", "In all 26 whole reactions that were checked against tabulated enthalpies (of metal halides, carbonyls and RuO₄), all four methods put the way from the gaseous precursor to the film too far uphill, by a mean 1.6 to 1.9 eV a molecule (47% to 57% of the mean size). Their spread doesn't show this error, and how it's shared among the steps is unknown.", "A random 162 steps were searched again on PET-MAD alone, about three times as hard and from another seed. In rev-vdW-DF2 its top was over 0.1 eV lower (about 14% of a typical barrier) in 24, and that much higher in 11. Only 10 of the lower ones were converged saddles that lead to the products, and those were at most 0.5 eV lower.", "As a test of the program alone, VASP made r²SCAN+rVV10 single points on the same structures for 1099 steps of smaller fragments without spin. Its barriers differed from our DFT code's by a mean 0.004 eV (0.6% of their mean size), and by at most 0.03."], "outcome": "The top is a saddle that was converged on DFT's forces, with a negative curvature along its mode. DFT relaxations from its two sides gave the structures before and after it. Those could stop at 0.05 eV/Å, so either may be a shelf and no true minimum.", "top_above_the_reactants_eV": {"rev-vdW-DF2": 0.43, "r²SCAN+rVV10": 0.5, "optB88-vdW": 0.43, "RPBE": 0.43, "range": "0.07 eV, 16% of their mean size (0.07 eV without RPBE)"}, "reaction_energy_eV": {"rev-vdW-DF2": -0.33, "r²SCAN+rVV10": -0.21, "optB88-vdW": -0.36, "RPBE": -0.42, "range": "0.21 eV, 64% of their mean size (0.15 eV without RPBE)", "signs": "agree"}, "rates": {"about": "By transition-state theory, at kT/h over the highest in free energy of the top and the two sides, with no tunnelling, diffusion or count of equivalent paths. Where two fragments meet, a constant is per site, and is to be multiplied by both coverages. The adsorbate's atoms vibrate harmonically on a rigid slab, with imaginary modes and those under 50 cm⁻¹ raised to that, which understates the entropy of what is loosely bound.", "°C": [200, 300, 400], "forward": {"rev-vdW-DF2_zero_point_change_to_the_top_eV": -0.03, "rev-vdW-DF2_prefactor_over_the_top_at_300_°C_per_s": "5.6e+12", "log10_rate_constant_per_s": {"rev-vdW-DF2": [8.4, 9.2, 9.8], "r²SCAN+rVV10": [7.7, 8.6, 9.3], "optB88-vdW": [8.4, 9.2, 9.8], "RPBE": [8.4, 9.2, 9.8], "range": [0.7, 0.6, 0.5], "range_without_RPBE": [0.7, 0.6, 0.5]}}, "backward": {"rev-vdW-DF2_zero_point_change_to_the_top_eV": -0.02, "rev-vdW-DF2_prefactor_over_the_top_at_300_°C_per_s": "2.1e+12", "log10_rate_constant_per_s": {"rev-vdW-DF2": [4.4, 5.8, 6.8], "r²SCAN+rVV10": [5.0, 6.3, 7.2], "optB88-vdW": [4.1, 5.5, 6.6], "RPBE": [3.5, 5.0, 6.1], "range": [1.5, 1.3, 1.1], "range_without_RPBE": [0.9, 0.8, 0.6]}}}, "in_rev-vdW-DF2": {"apart": {"IrF5*": "Ir to 2 Ir; F to 1 Ir (×4)", "IrF4*": "Ir to 2 Ir; F to 1 Ir (×2)", "F*": "F to 1 Ir"}, "along_the_path": {"before": {"eV_against_the_top_on_the_structures_mesh": -0.46, "parting_Ir1–F3_Å": 2.02, "bonded": "Ir to 2 Ir; F to 1 Ir (×3)"}, "top": {"eV_against_the_top_on_the_structures_mesh": 0.0, "parting_Ir1–F3_Å": 2.54, "bonded": "Ir to 3 Ir; F to 1 Ir (×4)"}, "after": {"eV_against_the_top_on_the_structures_mesh": -1.22, "parting_Ir1–F3_Å": 3.7, "bonded": "Ir to 2 Ir; F to 1 Ir (×4)"}}, "at_the_top": {"bonds_to_the_slab_Å": {"Ir1–Ir(s)": [2.49, 2.7, 2.85], "F2–Ir(s)": [2.27], "F3–Ir(s)": [2.05], "F4–Ir(s)": [2.18], "F6–Ir(s)": [2.34]}, "own_bonds_Å": {"Ir1–F2": 2.05, "Ir1–F4": 2.01, "Ir1–F5": 1.91, "Ir1–F6": 2.0}, "bader_charge_e": -1.28, "bader_charges_e": {"Ir1": 1.41, "F2": -0.56, "F3": -0.56, "F4": -0.54, "F5": -0.5, "F6": -0.52}, "work_function_eV": {"clean": 5.75, "with_it": 6.87}, "d_band_centre_of_the_bonded_atoms_when_clean_eV": -2.13, "largest_move_of_a_slab_atom_Å": 0.08, "wavenumbers_cm-1": "149i 54 73 85 110 124 134 144 175 202 231 261 287 392 410 431 474 595", "structure_Å": "Ir1 0.00 0.00 2.12; F2 1.73 -1.10 2.15; F3 -2.24 -1.19 2.02; F4 -1.54 1.29 2.24; F5 -0.17 -0.37 3.98; F6 1.34 1.46 2.39; Ir(s) 1.24 1.23 0.06; Ir(s) -0.14 -1.23 -0.04; Ir(s) -1.53 1.24 0.05; Ir(s) 2.58 -1.18 0.05; Ir(s) -2.87 -1.19 0.07"}}, "notes": ["Past the top further bonds part, to give IrF3* + 2 F*, so the path doesn't end at the equation's products, and any backward rate follows only from detailed balance."], "run_times": ["a search for a fragment's poses with the learned potential PET-MAD (102 atoms): 261 s on 16 vCPUs (AMD EPYC).", "a search for a step's saddles with the learned potential PET-MAD (102 atoms): 848 s on 16 vCPUs (AMD EPYC).", "rev-vdW-DF2 search for a saddle and its ends in our DFT code, with the learned potential PET-MAD choosing the steps (102 atoms): 1,799 s on 16 vCPUs (AMD EPYC).", "rev-vdW-DF2 relaxation of a slab in our DFT code (96 atoms): 58 s on 16 vCPUs (AMD EPYC).", "rev-vdW-DF2 single point on a slab in our DFT code, with a search for lower electronic states, 3 runs (96 to 102 atoms): 30 to 462 s each on 16 vCPUs (AMD EPYC).", "r²SCAN+rVV10 single point on a slab in our DFT code, with a search for lower electronic states, 2 runs (96 to 102 atoms): 206 to 366 s each on 16 vCPUs (AMD EPYC).", "optB88-vdW single point on a slab in our DFT code, with a search for lower electronic states, 2 runs (96 to 102 atoms): 52 to 72 s each on 16 vCPUs (AMD EPYC).", "RPBE single point on a slab in our DFT code, with a search for lower electronic states, 2 runs (96 to 102 atoms): 39 to 47 s each on 16 vCPUs (AMD EPYC).", "searches for saddles and their ends with a learned potential, and not DFT (102 atoms): 13 s on one shared H100.", "rev-vdW-DF2 force constants of an adsorbate by finite differences in our DFT code (102 atoms): 626 s on 16 vCPUs (AMD EPYC)."]}